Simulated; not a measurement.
{"formula": "Ag2CdGeTe3Se", "space_group": "Cm", "property": "quasiparticle band gap", "method": {"name": "G₀W₀ from HSE06 with the DFT code's correction for the incomplete basis, without phonons or spin–orbit coupling, but for the values that name the coupling", "program": "The DFT code, with the basis correction from", "known_error": "In our tests on 27 compounds of Ag, G₀W₀ from HSE06 with the basis correction and the self-energy's diagonal alone missed 14 measured band gaps by 0.3 eV on average (by 11% in the median) and by 0.8 at worst, and was too wide in 13 and too narrow in 1. It lay from 0.01 eV above to 1.25 eV above the 13 measured optical gaps, which excitons can lower, and differed from them by 20% in the median. Spin–orbit coupling was included in 1 of those tests."}, "notes": ["For the gap with spin–orbit coupling, each band edge is moved as the coupling moves it in r²SCAN.", "Coordinates of k are in the reciprocal axes of the conventional cell.", "The remaining notes are on the crystal's structure and ground state.", "The ground state's two gaps alone don't show whether spin–orbit coupling has inverted the bands."], "structure": {"cell": {"a": 8.714, "b": 8.848, "c": 7.561, "beta": 124.39}, "sites": [["Ag", "4b", 0, 0.2339, 0], ["Cd", "2a", 0.5094, 0, 0.4776], ["Ge", "2a", 0.0196, 0, 0.4802], ["Te", "2a", 0.6554, 0, 0.2217], ["Te", "4b", 0.1229, 0.234, 0.7317], ["Se", "2a", 0.1312, 0, 0.2537]], "relaxed_in": "r²SCAN+rVV10", "starting_structure": "a calculated one from the Open Quantum Materials Database"}, "values": {"band_gap_eV": 0.85, "gap_type": "indirect, but nearly direct", "valence_top_at": "near k = (0, 0.1, 0)", "conduction_bottom_at": "Γ", "least_direct_gap_eV": 0.9, "least_direct_gap_at": "Γ", "numerical_error_eV": 0.25, "quasiparticle_weight_at_valence_top": 0.75, "quasiparticle_weight_at_conduction_bottom": 0.76, "gap_between_the_same_states_in_HSE06_eV": 0.6, "gap_between_the_same_states_with_bare_exchange_eV": 5.4, "band_gap_with_spin_orbit_eV": 0.74, "gap_type_with_spin_orbit": "indirect", "conduction_bottom_with_spin_orbit_at": "near k = (0.01, 0, 0.02)", "least_direct_gap_with_spin_orbit_eV": 0.8}, "ground_state": {"method": "r²SCAN+rVV10", "program": "dft", "energy_above_hull_meV_per_atom": 27, "band_gap_eV": 0.24, "band_gap_with_spin_orbit_eV": 0.13, "magnetic_order": "none"}, "notes_on_the_results": {"notes": ["At their nearest, the two edges' k-points lie 0.07 Å⁻¹ apart.", "On 32 k-points, with the screening and the empty bands cut off at 100 eV, G₀W₀'s gap is an unconverged 0.72 eV between the final edge states. Extrapolating the mesh, from 16 and 32 points, changes that by +0.04 eV. The DFT code's own correction for the incomplete basis, taken from two further runs on that finer mesh, one without it and one with it and with the program's own choice of bands and screening cutoff, changes it by +0.09 eV. An edge lies between the mesh's points, where the correction is interpolated. The numerical error is about ±0.25 eV, mostly from the basis. The basis's share of that error isn't measured for this crystal, but is taken as 40% of the correction, and at least 0.25 eV.", "The compact d levels of Ag converge very slowly with the basis in GW, so where they form a band edge, the gap rests on the DFT code's correction for that basis, and may be off by a few tenths of an eV.", "With the coupling, r²SCAN's least direct gap is 0.19 eV. Its bands are taken not to be inverted, since the states on the gap's two sides don't exchange their weights on the elements.", "As is usual, this G₀W₀ takes only the self-energy's diagonal, and linearises the quasiparticle equation. The weights Z are from the runs without the basis correction.", "The DFT code gives the quasiparticle levels and their correction for the basis, and our own scripts extrapolate them in k-points and interpolate them onto a denser mesh of k-points."]}, "run_times": {"this_property": ["G₀W₀@HSE06 quasiparticle energies with their ground state, 2 runs (8 atoms, 614 bands, 100 eV screening cutoff): 28 s (16 k-points) and 97 s (32 k-points) on 16 vCPUs (AMD EPYC).", "r²SCAN+rVV10 single point with band energies, 2 runs (8 atoms, 100 k-points): 13 s (bands at 3 k-points) and 14 s (bands at 8 k-points) on 4 vCPUs (AMD EPYC).", "G₀W₀@HSE06 quasiparticle energies without the basis correction, with their ground state (8 atoms, 32 k-points, 614 bands, 100 eV screening cutoff): 9.4 min on 4 vCPUs (Intel Xeon).", "G₀W₀@HSE06 quasiparticle energies with the basis correction, with their ground state (8 atoms, 32 k-points, 382 bands, 100 eV screening cutoff): 6.3 min on 4 vCPUs (Intel Xeon).", "r²SCAN single point, 2 runs (8 atoms): 9 s (36 k-points) and 26 s (180 k-points) on 4 vCPUs (AMD EPYC).", "r²SCAN single point with band energies (8 atoms, 100 k-points, bands at 147 k-points): 17 s on 16 vCPUs (AMD EPYC).", "r²SCAN single point with band energies, 2 runs (8 atoms, 100 k-points): 19 s (bands at 13 k-points) and 22 s (bands at 30 k-points) on 4 vCPUs (AMD EPYC).", "r²SCAN+SOC single point with band energies, 2 runs (8 atoms, 75 k-points): 19 s (bands at 8 k-points) and 33 s (with a search for the band edges over many further k-points) on 16 vCPUs (AMD EPYC).", "r²SCAN single point with band energies, 2 runs (8 atoms): 11 s (75 k-points, bands at 8 k-points) and 12 s (100 k-points, bands at 3 k-points) on 4 vCPUs (AMD EPYC).", "Together these used 2.0 vCPU-hours."]}}